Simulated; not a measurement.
{"formula": "HfNiRhGa", "space_group": "F-43m", "property": "magnetic ground state among collinear orders", "method": {"name": "r²SCAN", "program": "dft", "known_error": "On metals of V to Ni other than oxides and halides in our tests, it told rightly whether a magnet has a net moment or is an antiferromagnet in 82 of 96, made strong magnets' net moments 14% too large on average, and gave moments to 13 of 22 that have no magnetic order. Its competing phases and elements may have used any of our builds. Put on one zero, their energies agreed within 0.13 meV per atom in nine of ten, but about one magnetic run in fifty ended in another state."}, "notes": ["The moments are spins alone, and a site's is that within a sphere whose radius is about 0.4 of its atom's shortest bond.", "The values with spin–orbit coupling rest on a further run, with no atom moved and the spins started along c. All the others leave it out.", "Plain r²SCAN's moments in the antiferromagnetic metals that we tested were about right where the measured ones are large, but 1 to 2 μB too high where those are about 2 μB or less. Plain r²SCAN also gives moments, small or large, to many metals that have no magnetic order."], "caution": "Some of these results are doubtful; see the notes after them.", "values": {"magnetic_order": "antiferromagnetic", "kind_of_order_is_decided_in_this_method": true, "net_moment_μB_per_formula_unit": 0.0, "site_moments_μB": {"Ni": [0.42, -0.42], "Rh": [0.03, -0.03]}, "with_spin_orbit": {"sizes_of_spin_moments_μB": {"Ni": 0.39}}, "without_it_on_the_same_k_points": {"sizes_of_spin_moments_μB": {"Ni": 0.42}}, "list_of_orders": [{"order": "the ground state's order (spins opposed in half of the Ni–Ni pairs at 4.36 Å)", "energy_meV_per_magnetic_atom": -10.9}, {"order": "no moments", "energy_meV_per_magnetic_atom": 0}]}, "structure": {"cell": {"a": 6.165}, "sites": [["Hf", "4a", 0, 0, 0], ["Ni", "4c", 0.25, 0.25, 0.25], ["Rh", "4d", 0.75, 0.75, 0.75], ["Ga", "4b", 0.5, 0.5, 0.5]], "relaxed_in": "r²SCAN", "starting_structure": "a calculated one from the Open Quantum Materials Database"}, "ground_state": {"method": "r²SCAN", "program": "dft", "energy_above_hull_meV_per_atom": 91}, "notes_on_the_results": {"notes": ["By their coarse meshes of k-points, the list's energies can be several meV off.", "Spins are opposed in half of the Ni–Ni pairs at 4.36 Å and in all at 6.17 Å. The spins form alternating (111) layers, 3.6 Å apart. DFT often gives a metal weak moments that the real one lacks, so this one's may not be real.", "This is the lowest state found from nine collinear starts. The list's distances and energies, per Ni, are from rougher runs with fewer k-points, on the structure relaxed from parallel spins. With the full k-points, and relaxed only where that promised a gain, this state lies 10.2 meV per Ni below the state without moments. Relaxing this order promised next to no gain, so its structure is the one to which the parallel start relaxed."]}}